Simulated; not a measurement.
{"formula": "Rb2NpCl8", "space_group": "P-1", "property": "effective masses", "method": {"name": "r²SCAN+rVV10 without spin–orbit coupling or phonons, as the bare bands' conductivity masses, averaged over each edge's carriers at 300 K", "program": "The DFT code and BoltzTraP2 26.3.1"}, "notes": ["A carrier's mass is the harmonic mean over directions.", "The distance to the next band is the least at one k-point, among the states within 0.1 eV of the edge.", "A density-of-states mass is that of one band with both spins which would hold as many carriers.", "The moments are held in their order, which a real crystal may have lost at 300 K. Another order, even of nearly the same energy, can halve or double a heavy mass.", "Values are capped at 50 mₑ. A heavier mass is only rough, and the interpolation's noise can make it far too light.", "In reality an actinide's 5f bands are much changed by spin–orbit coupling and by correlation, which are left out, so the figures for any edge that is made of them are only a rough guide.", "Coordinates of k are in the reciprocal axes of the conventional cell.", "The remaining notes are on the crystal's structure and ground state.", "A partly filled 5f shell has several states in r²SCAN, and a calculation can end in one that is up to 0.1 eV per atom above the lowest, with another gap and another ranking of the magnetic orders. An order of the 5f electrons can distort a crystal far more here than it really does: in our tests it strained a cubic one by 3.5%.", "The ground state's moments on neptunium are the spins alone, without the orbital moments that spin–orbit coupling brings. The real moments on neptunium, and their order, may be quite different, or they may vanish.", "r²SCAN puts the filled 5f levels of neptunium too high and the empty ones too low, so the real gap may be much wider than r²SCAN's, as it was by 1.5 to 2 eV in our tests of three dioxides.", "With spin–orbit coupling a gap in r²SCAN+rVV10 is usually too narrow, so it needn't be nearer the real one than the gap without.", "r²SCAN+rVV10 can choose the wrong magnetic order, or give one to a crystal that really has none."], "caution": "Some of these results are doubtful; see the notes after them.", "values": {"electron_mass_mₑ": 14, "electron_masses_by_direction_mₑ": {"at 3° from [10−1]": 7.2, "at 5° from the normal to the ac plane": 18, "at 18° from [101]": "over 50"}, "electron_density_of_states_mass_mₑ": 9.7, "effective_density_of_conduction_states_at_300_K_per_cm3": 7.6e+20, "conduction_bottom_at": "zone-boundary point k = (0.5, 0, −0.5)", "distance_to_the_next_conduction_band_of_its_spin_eV": 0.0, "distance_to_the_conduction_bottom_of_the_other_spin_eV": 0.46, "hole_mass_mₑ": "over 50", "hole_masses_by_direction_mₑ": {"at 12° from a": 33, "at 12° from b": "over 50", "at 6° from the normal to the ab plane": "over 50"}, "hole_density_of_states_mass_mₑ": 16, "effective_density_of_valence_states_at_300_K_per_cm3": 1.6e+21, "valence_top_at": "zone-boundary point k = (0.5, −0.5, 0)", "distance_to_the_next_valence_band_of_its_spin_eV": 0.04, "distance_to_the_valence_top_of_the_other_spin_eV": 0.97}, "structure": {"cell": {"a": 6.281, "b": 7.068, "c": 8.486, "alpha": 110.12, "beta": 102.63, "gamma": 91.69}, "sites": [["Rb", "2i", 0.2393, 0.3823, 0.7398], ["Np", "1a", 0, 0, 0], ["Cl", "2i", 0.0449, 0.7983, 0.6826], ["Cl", "2i", 0.187, 0.7295, 0.108], ["Cl", "2i", 0.3649, 0.2284, 0.0785], ["Cl", "2i", 0.3968, 0.9364, 0.5506]], "relaxed_in": "r²SCAN+rVV10", "starting_structure": "a calculated one from the Alexandria database"}, "ground_state": {"method": "r²SCAN+rVV10", "program": "dft", "energy_above_hull_meV_per_atom": 29, "magnetic_order": "ferromagnetic", "kind_of_order_is_decided_in_this_method": false}, "notes_on_the_results": {"notes": ["Electrons, whose edge lies at the zone-boundary point k = (0.5, 0, −0.5): 7.25 mₑ at 3° from [10−1], 17.8 at 5° from the normal to the ac plane and 63 at 18° from [101], with a harmonic mean of 14.3. Their density-of-states mass, that of one band with both spins which would hold as many carriers as all their valleys do, is 9.71 mₑ. At the edge's own wavevector, the next band of its spin lies 0.07 eV higher. Among the states within 0.1 eV of the edge, that vertical distance falls to zero. The other spin's edge lies about 0.46 eV higher.", "The valence band comes within 0.02 eV of its top at the zone-boundary point k = (0.5, 0, −0.5) too.", "Holes, whose edge lies at the zone-boundary point k = (0.5, −0.5, 0): 32.6 mₑ at 12° from a, 69 at 12° from b and 210 at 6° from the normal to the ab plane, with a harmonic mean of 60. Their band comes within 0.02 eV of that edge at the zone-boundary point k = (0.5, 0, −0.5), where the gap counts as direct. Their density-of-states mass, that of one band with both spins which would hold as many carriers as all their valleys do, is 16.1 mₑ. At the edge's own wavevector, the next band of its spin lies 0.09 eV lower. Among the states within 0.1 eV of the edge, that vertical distance falls to about 0.04 eV. The other spin's edge lies about 0.97 eV lower.", "HSE06 puts the valence top at zone-boundary point k = (0.5, 0, 0), so the holes' masses may differ from these.", "The gap of these bands, 1.76 eV, is well under HSE06's, 3.51, so their edges may be other states than the real ones, or have other shapes.", "The remaining notes are on the crystal's structure and ground state.", "The crystal's relaxation began in space group C2/m with 11 atoms in the primitive cell, and didn't keep that symmetry.", "The magnetic order is undecided, since the lowest states are too close to rank with confidence."], "on_the_method": {"known_error": "We have no test on magnets or on bands as narrow as its electrons' and holes', whose masses depend strongly on the functional, and whose real carriers often hop as small polarons."}}, "run_times": {"this_property": ["r²SCAN+rVV10 single point with band energies, 5 runs (11 atoms, 120 k-points, spin-polarised): from 64 s (bands at 91 k-points) to 3.6 min (bands at 301 k-points) on 16 vCPUs, summing to 8.6 min.", "BoltzTraP2, band interpolation and Boltzmann transport (11 atoms, 9 bands, 352 irreducible k-points): 7 s on 4 vCPUs (AMD EPYC).", "Together these used 2.3 vCPU-hours."]}}